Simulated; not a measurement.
{"formula": "La4Co4Ga", "space_group": "C2/m", "property": "altermagnetism and spin splitting", "method": {"name": "r²SCAN", "program": "dft", "known_error": "Its classing of a given order agreed with a second analysis for all 137 antiferromagnets in our tests, so it is as sure as the calculated order and structure."}, "notes": ["These values belong to the calculated collinear order, which may well not be the real one, and another order would have others.", "The remaining notes are on the crystal's structure and ground state.", "r²SCAN puts the magnetic metals Cr, Fe and Co too low in energy beside many of their compounds, so one that has been made can seem unstable, most of all where that element is among its competing phases.", "r²SCAN can give a metal moments that are too large, or that the real one lacks, and can choose the wrong order."], "structure": {"cell": {"a": 10.799, "b": 4.332, "c": 9.019, "beta": 109.19}, "sites": [["La", "4i", 0.1187, 0, 0.3799], ["La", "4i", 0.2244, 0, 0.8351], ["Co", "4i", 0.441, 0, 0.3664], ["Co", "4i", 0.4741, 0, 0.1242], ["Ga", "2a", 0, 0, 0]], "relaxed_in": "r²SCAN", "starting_structure": "a guess, made by putting other elements into another crystal's structure, and relaxing or resizing it with learned potentials"}, "values": {"is_altermagnet": false, "largest_spin_moment_within_a_sphere_μB": 1.49}, "ground_state": {"method": "r²SCAN", "program": "dft", "energy_above_hull_meV_per_atom": 87, "magnetic_order": "antiferromagnetic"}, "notes_on_the_results": {"notes": ["In the calculated order, spins are parallel out to 4.99 Å, and opposed in all of the Co2–Co2 pairs at 5.10 Å and in all of the Co1–Co2 pairs at 5.26 Å. An element's sites are numbered as they come in the structure. The real crystal's pattern can be another.", "It isn't an altermagnet, since a translation takes one spin's atoms to the other's, which makes the two spins' bands the same at every k-point. None of the orders that were searched is one."]}}